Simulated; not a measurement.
{"formula": "TlPbI3", "space_group": "Cmcm", "property": "relaxed structure and ground state", "method": {"name": "revPBE", "program": "dft", "in_general": "The crystal is relaxed with density functional theory in a plane-wave PAW code, using revPBE, a GGA functional, with spin. DFT starts from a learned potential's guess (PET-MAD or PET-OMat) where that lies near the starting structure, and from the starting structure too where the guess goes far. A few collinear magnetic orders are tried wherever a moment survives, and the relaxation keeps the starting symmetry unless such an order lowers it. All this is at 0 K, for perfectly ordered crystals, without zero-point energy, spin–orbit coupling, a Hubbard U or long-range dispersion forces.", "caveats": ["Spin–orbit coupling, which is left out, may narrow this gap. In our tests on 186 insulators with lead, pooled over methods from PBE and r²SCAN to hybrids and G₀W₀, it took 0.3 eV off the gap in the median, and up to 1.4."]}, "structure": {"cell": {"a": 4.798, "b": 16.089, "c": 12.254}, "sites": [["Tl", "4c", 0, 0.2603, 0.25], ["Pb", "4a", 0, 0, 0], ["I", "4c", 0, 0.9204, 0.25], ["I", "8f", 0, 0.3653, 0.556]], "relaxed_in": "revPBE", "starting_structure": "a measured one from the Crystallography Open Database", "before_relaxation": {"space_group": "Cmcm", "cell": {"a": 4.625, "b": 14.885, "c": 11.857}, "sites": [["Tl", "4c", 0, 0.2489, 0.25], ["Pb", "4a", 0, 0, 0], ["I", "4c", 0, 0.9224, 0.25], ["I", "8f", 0, 0.3564, 0.5565]]}}, "values": {"volume_Å3_per_atom": 47.3, "density_g_per_cm3": 5.56, "formation_energy_eV_per_atom": -0.677, "band_gap_eV": 2.35, "least_direct_gap_eV": 2.35, "magnetic_order": "none"}, "measured": ["Measured at an unlisted temperature: a = 4.625 Å, b = 14.885 Å and c = 11.857 Å (Zeitschrift für Naturforschung B 32, 975, 1977; COD 7221381). The relaxed volume is 15.9% larger. In the measured cell, the relaxed fractional coordinates put every atom within 0.17 Å of its measured place."], "notes_on_the_results": {"notes": ["Relaxed TlPbI₃: space group Cmcm, 10 atoms in the primitive cell, 47.30 Å³ per atom, 5.56 g/cm³", "Neighbours: Tl has 8 I (2 at 3.52, 4 at 3.93 and 2 at 4.11 Å). Pb has 6 I (4 at 3.31 and 2 at 3.32 Å) [PbI₆ octahedron, angles 86 to 94°]. I1 has 2 Pb at 3.32 Å and 2 Tl at 3.52 Å. I2 has 2 Pb at 3.31 Å (93° apart) and 3 Tl (2 at 3.93 and 1 at 4.11 Å).", "Formation energy: −0.677 eV per atom, from hcp Tl (space group P6_3/mmc), fcc Pb (space group Fm-3m) and solid I₂ (space group Cmce).", "Magnetism: no moments survive from a start with parallel spins.", "Band gap (revPBE): 2.35 eV, direct, at the zone-boundary point k = (0, 1, 0). Spin–orbit coupling, which is left out, may narrow this gap. In our tests on 186 insulators with lead, pooled over methods from PBE and r²SCAN to hybrids and G₀W₀, it took 0.3 eV off the gap in the median, and up to 1.4. Here k is in the reciprocal axes of the conventional cell."]}, "run_times": {"this_calculation": ["revPBE single point (10 atoms, 24 k-points, spin-polarised): 14 s on 4 vCPUs (AMD EPYC).", "revPBE relaxation (10 atoms, 24 k-points, 7 steps): 46 s on 4 vCPUs (AMD EPYC).", "revPBE relaxation (10 atoms, 96 k-points, 2 steps): 8 s on 16 vCPUs (AMD EPYC).", "revPBE single point with band energies, 2 runs (10 atoms, 24 k-points): 7 s (bands at 4 k-points) and 18 s (bands at 48 k-points) on 4 vCPUs (AMD EPYC).", "Together these used 7.8 vCPU-minutes."]}}